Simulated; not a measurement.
{"formula": "K3Bi", "space_group": "P6_3cm", "property": "Bader charges", "method": {"name": "r²SCAN+rVV10, with Bader's analysis of the density", "program": "our DFT code", "known_error": "In our tests on over 100 crystals, our DFT code's and VASP's mean charges of an element differed by 0.01 e in the median, and by about 0.3 e at most, in perchlorates, where our DFT code's match a calculation with all the electrons."}, "notes": ["A Bader charge is not an oxidation state: in a salt it's usually smaller, and in an alloy it also counts how the atoms share the space.", "Our own script averages the atoms' charges, and gives any maximum of the density on a bond between two like atoms of a non-metal or metalloid to those atoms.", "The values leave out spin–orbit coupling.", "The remaining notes are on the crystal's structure and ground state.", "The ground state's two gaps alone don't show whether spin–orbit coupling has inverted the bands.", "Without spin–orbit coupling, the gap in r²SCAN+rVV10 of a compound of Pb, Bi or Po can be far wider than the real one, as it is in PbTe and Bi₂Te₃.", "With spin–orbit coupling a gap in r²SCAN+rVV10 is usually too narrow, unless the bands are inverted, so it needn't be nearer the real one than the gap without."], "values": {"mean_charges_e": {"K": 0.69, "Bi": -2.08}, "mean_basin_volumes_Å3": {"K": 28.7, "Bi": 88.8}}, "structure": {"cell": {"a": 10.608, "c": 10.839}, "sites": [["K", "2a", 0, 0, 0], ["K", "4b", "1/3", "2/3", 0.0715], ["K", "6c", 0.3076, 0, 0.2129], ["K", "6c", 0.3562, 0, 0.88], ["Bi", "6c", 0.331, 0, 0.5464]], "relaxed_in": "r²SCAN+rVV10", "starting_structure": "a calculated one from the Materials Project"}, "ground_state": {"method": "r²SCAN+rVV10", "program": "our DFT code", "energy_above_hull_meV_per_atom": 0, "magnetic_order": "none"}, "run_times": {"this_property": ["Our DFT code, r²SCAN+rVV10 single point with Bader charges (24 atoms, 4×4×4 k-mesh): 30 s on 16 vCPUs (AMD EPYC)."]}}